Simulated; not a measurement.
{"formula": "CeFe2Ge2", "space_group": "I4/mmm", "property": "magnetocrystalline anisotropy and orbital moments", "method": {"name": "r²SCAN with spin–orbit coupling, by second variation with a local stand-in for r²SCAN's exchange–correlation kernel in the spins' response", "program": "dft", "known_error": "Our tests hardly cover such a crystal, and so don't give its error."}, "notes": ["These values belong to the calculated collinear order, which may well not be the real one, and another order would have others.", "None of the figures below is given as a value, since its Ce has a 4f moment, which semilocal functionals spread into a band, so that in our tests on CeRh₃B₂ and CePd₂Al₃, of three such metals, PBE's easy direction was wrong.", "The finest k-mesh has 4,096 points, with 60 empty bands and a smearing of 0.1 eV.", "The remaining notes are on the crystal's structure and ground state.", "r²SCAN leaves the 4f electron of trivalent Ce at the Fermi level, which can make an insulator a metal. A partly filled 4f shell has several states in r²SCAN, and a calculation can end in one that is up to 0.1 eV per atom above the lowest. r²SCAN puts the magnetic metals Cr, Fe and Co too low in energy beside many of their compounds, so one that has been made can seem unstable, most of all where that element is among its competing phases.", "r²SCAN can give a metal moments that are too large, or that the real one lacks, and can choose the wrong order."], "values": {"anisotropy_constant_MJ_per_m3": null}, "structure": {"cell": {"a": 3.998, "c": 11.011}, "sites": [["Ce", "2a", 0, 0, 0], ["Fe", "4d", 0, 0.5, 0.25], ["Ge", "4e", 0, 0, 0.3825]], "relaxed_in": "r²SCAN", "starting_structure": "a calculated one from the Materials Project"}, "ground_state": {"method": "r²SCAN", "program": "dft", "energy_above_hull_meV_per_atom": 2, "magnetic_order": "ferromagnetic"}, "notes_on_the_results": {"notes": ["Spin–orbit coupling is added to the collinear state by second variation. In r²SCAN the spin moments within atomic spheres are Ce 0.77, Fe 2.83, Ge −0.05 μB. The net spin moment gives μ₀M = 0.82 T. The magnetic atoms are taken to be those of Ce and Fe.", "The spins come out lying in the plane at right angles to c. Along c they cost 0.247 meV per magnetic atom more, so K = −1.35 MJ/m³, to within about 0.07 from the k-points and their smearing.", "Orbital moments within atomic spheres, in second variation, with the spins along c and then along a, and positive where parallel to the atom's spin: Ce −0.181 and −0.174; Fe 0.064 and 0.068; Ge 0.002 and 0.001 μB."]}, "run_times": {"this_property": ["r²SCAN single point with force-theorem magnetic anisotropy (5 atoms, 512 k-points, spin-polarised): 79 s on 4 vCPUs (AMD EPYC).", "r²SCAN single point with force-theorem magnetic anisotropy (5 atoms, 512 k-points, 4,096-point k-mesh for the non-self-consistent bands, spin-polarised): 66 s on 16 vCPUs (AMD EPYC).", "pymatgen, Ewald sums of magnetic dipoles: 1 s on 4 vCPUs (AMD EPYC).", "Together these used 23 vCPU-minutes."]}}